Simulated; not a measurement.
{"formula": "K3VO3S", "space_group": "P2_1/m", "property": "point defect", "of": {"defect": "S on O's site", "site": ["O", "2e", 0.6891, 0.25, 0.5157]}, "method": {"name": "DD-RSH-CAM supercell at one k-point, with the atoms held where r²SCAN left them after a search in PBEsol, and corrected for its size", "program": "VASP 6.6.1, with our DFT code for the band gap and the permittivities, and pydefect 0.10.1 for the correction"}, "notes": ["VASP then ran DD-RSH-CAM on six of the defect's structures and on the perfect cell, with the atoms held. Those are the states that were stable in r²SCAN or might become so, and the hybrid hasn't tested any other charge. The valence-band top is the perfect cell's highest level, moved by r²SCAN's step from its k-point to the true top, and the gap of 6.4 eV is DD-RSH-CAM's by our DFT code. DD-RSH-CAM's share of exact exchange falls from 100% at short range to 34% at long range, which is the inverse of the crystal's electronic permittivity, and is half way between at 0.4 Å. Where a band edge is made of d levels whose shell isn't full, DD-RSH-CAM's gap can be far too wide: by 1 to 3 eV in the monoxides from MnO to NiO (Liu et al., 2020, J. Phys.: Condens. Matter 32, 015502). In our tests it is 0.7 eV too wide in TiO₂, whose shell is empty, and in LiCoO₂, whose cobalt has no moment, it is 6.5 eV where HSE06 gives 4.2.", "An electron that might trap itself beside it wasn't sought. Only the nearest neighbours are listed, so longer bonds may be left out.", "The remaining notes are on the crystal's structure and ground state.", "In a chromate or an alkali metal's vanadate, the gap in r²SCAN can be too wide, as four were by 15 to 23% in our tests."], "caution": "Some of these results are doubtful; see the notes after them.", "structure": {"cell": {"a": 6.595, "b": 5.872, "c": 8.77, "beta": 103.12}, "sites": [["K", "2e", 0.1865, 0.25, 0.0313], ["K", "2e", 0.2551, 0.25, 0.4996], ["K", "2e", 0.7194, 0.25, 0.223], ["V", "2e", 0.8019, 0.25, 0.709], ["O", "2e", 0.6891, 0.25, 0.5157], ["O", "4f", 0.0485, 0.5161, 0.2425], ["S", "2e", 0.5556, 0.25, 0.8475]], "relaxed_in": "r²SCAN", "starting_structure": "a calculated one from the Materials Project"}, "values": {"host_band_gap_eV": 6.41, "stable_charges": null, "transition_levels": [{"charges": "+2/0", "above_valence_band_eV": 1.6, "below_conduction_band_eV": 4.81}, {"charges": "0/-1", "above_valence_band_eV": null, "below_conduction_band_eV": null}]}, "ground_state": {"method": "r²SCAN", "program": "our DFT code", "energy_above_hull_meV_per_atom": 0, "magnetic_order": "none"}, "notes_on_the_results": {"notes": ["Charges from +2 to −2 were calculated, in a supercell of 64 atoms whose images lie 11.3 Å apart. There, at one mean-value k-point, away from Γ, VASP relaxed 17 defect structures with PBEsol, and then, with r²SCAN, the best at each charge that the defect held. A relaxation stops, often at its first step in the second functional, once it is predicted to gain under 4 meV more in the first or 8 meV in the second, and that gain is counted. One that runs out of steps may have up to 50 meV left. The size correction (after Kumagai and Oba) uses a static permittivity of 5.9 to 7.6 by axis. Of two sites it is on the one that is lowest at a charge of 0, by 0.09 eV in PBEsol. Its other charges were started only there, and on another site its levels may differ.", "The study in r²SCAN has these doubts. At a charge of −1, but for the move of the conduction-band bottom to HSE06's, electrons are bound hardly more deeply than in the perfect crystal, if at all, and may lie on the host. So that charge isn't counted. By this method a hole also traps itself in the perfect crystal, by 0.51 eV, so no more than the rest of its depth binds it to the defect. Whether a charge more negative than 0 is stable isn't known, since that turns on an energy that this method can't give. The hybrid ran only on its structures, so a level beside a charge of −1 isn't settled here either.", "As the Fermi level rises through the gap, the defect's charge seems to go from +2 to 0, then −1. (+2/0) lies 1.60 eV above the valence-band top and 4.81 eV below the conduction-band bottom. It takes more than one electron at once (negative U), and there the charge +1 lies 0.47 eV higher. (0/−1) isn't settled, and came out 3.69 eV above the valence-band top and 2.73 eV below the conduction-band bottom.", "Counting from the valence-band top, the study from r²SCAN's energies, in HSE06's gap of 4.3 eV, has (+2/+1) unsettled at 0.11 eV; (+1/0) at 0.80 eV; (0/−1) at 3.72 eV. That puts (+1/0) 3.53 eV and (0/−1) 0.62 eV below HSE06's conduction-band bottom. That study's energy at a charge of +1 isn't plain r²SCAN's, whose self-interaction tends to spread a carrier. The trapped hole's energy is taken from its orbital, as calculated in the same structure without that carrier. Not all of that study's levels are settled.", "At a charge of 0, it has 1 V at 2.14 Å and 3 K at 2.85 to 3.09 Å, where O had 1 V at 1.69 Å and 3 K at 2.62 to 2.97 Å. At a charge of −1, with one unpaired electron and 95% of the atoms' spin on one V, it has 1 V at 2.22 Å and 4 K at 2.81 to 3.05 Å, where O had 1 V at 1.69 Å and 4 K at 2.62 to 2.97 Å, and lies 0.3 Å off the site. At a charge of +2, it has 1 S at 2.08 Å and 1 V at 2.34 Å, where O had 1 V at 1.69 Å, and lies 1.2 Å off the site, and one S atom has moved 1.4 Å towards the defect's site.", "At a charge of −1, DD-RSH-CAM leaves a force of 1.6 eV/Å, net of any in the perfect cell, on an atom, so that state might gain up to some tenths of an eV by relaxing. With self-interaction taken out, the study in r²SCAN traps a hole 0.80 eV from the valence-band top, at a charge of +1. Methods can differ by half an eV or more on such a carrier, even on one structure.", "In the study in r²SCAN, the last hole at a charge of +2 is bound hardly more deeply, if at all, than one that traps itself in the perfect crystal, which gains 0.51 eV with its self-interaction avoided. So it may belong or pass to the host, and that charge may not be stable."], "on_the_method": {"known_error": "This sort of defect wasn't checked systematically, but donors' levels deeper than 0.1 eV were 0.4 eV from measured ones on average, and anion vacancies' 0.2 eV."}}, "run_times": {"this_property": ["Our DFT code, r²SCAN DFPT permittivity and Born charges with their ground state (16 atoms, 36 k-points, further k-points of its own for the field's response): 12 s on 16 vCPUs (AMD EPYC).", "Our DFT code, RPA@r²SCAN dielectric matrix at one q-point with its ground state (16 atoms, 2 k-points, 1,380 empty bands, 150 eV screening cutoff): 55 s on 16 vCPUs (Intel Xeon).", "Our DFT code, DD-RSH-CAM single point (16 atoms, 18 k-points): 49 s on 16 vCPUs (Intel Xeon).", "Our DFT code, DD-RSH-CAM's screened stand-in single point with band energies (16 atoms, 18 k-points, bands at 3 k-points): 71 s on 16 vCPUs (AMD EPYC).", "Our DFT code, r²SCAN single point (16 atoms, 36 k-points): 10 s on 4 vCPUs (Intel Xeon).", "Our DFT code, HSE06 single point with band energies (16 atoms, 18 k-points, bands at 3 k-points): 74 s on 16 vCPUs (AMD EPYC).", "Our DFT code, r²SCAN single point with band energies (16 atoms, 75 k-points, bands at 4 k-points): 15 s on 4 vCPUs (Intel Xeon).", "Our DFT code, r²SCAN DFPT Γ-point phonons, permittivity and Born charges with their ground state (16 atoms, 36 k-points, further k-points of its own for the field's response): 24 s on 16 vCPUs (AMD EPYC).", "pydefect, finite-size charge corrections, 27 runs: 2 to 4 s each on 4 vCPUs, summing to 71 s.", "Its runs, timed or not, include those on the perfect crystal, and the semilocal search for the defect's structures."]}}